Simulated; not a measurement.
{"series": "A molecule breaks one of a surface atom's bonds (the etchant: CF₄; the proton's relay: none; the surface: amorphous Si₃N₄ with 4.3 F and 4.3 NH per nm²; the site: 1; the atom's end groups at first: F; the kind of bond: one to the solid; the earlier steps' gas: HF)", "what_changes": "the number of earlier steps on that atom", "about": "These values are gathered from the members' own records, and the series may have further members that aren't given here. A pair of members is compared in the methods that have both. The methods disagree on it if two put it in opposite orders, each by more than any stated margin, and it's otherwise too close to tell if one is within that margin. Signs are counted likewise. A percentage is null where the mean size is within the margin. Agreement between methods doesn't show that they're right.", "quantities": [{"quantity": "the barrier from the lowest earlier minimum on the surface to the saddle, in eV", "methods_and_checks": ["Plane-wave PAW DFT on slabs in VASP 6.6.1, with no zero-point terms. A learned potential proposed the structures, r²SCAN+rVV10 converged them, and any other method is a single point on those. Where 17 saddles from the same search were set against experiments, mostly for small molecules on silicon and metals, r²SCAN+rVV10's energy from the gas was off by 0.38 eV on average (70% of their mean size), and too low in 16. Against seven measured activation energies of eliminations from silanes, halodisilanes and germanes in the gas, r²SCAN+rVV10 with zero-point terms was off by 0.18 eV on average (8%), and missed our mark on the changes between like reactions (0.28 eV off, or about 100% of their mean size). On those molecules ωB97M-V (7%) and CCSD(T) (5%) met our marks. The highest step of one atom's removal didn't predict the measured activation energies of eight whole etches of Si and SiO₂, and missed our mark. Three of those, all by halogens or their atoms, had a stage for which no path to a stable product was found, and the other five were off by 0.8 eV on average (about 80%). These checks, and any counts of repeated searches, are from calculations in our DFT code, another code. The quickest 26 of 28 steps that were searched afresh in both codes had the same sort of outcome, though in one a search found only a part of the path. Their r²SCAN+rVV10 barriers and other energies differed by a mean 0.018 eV (under 2%), and by at most 0.05 eV but for two reaction energies (0.13 and 0.28 eV), whose searches probably found different products. The other 2 weren't compared. RPBE has no dispersion term, so can put a state that dispersion binds, as it does a large adsorbed molecule, far too high. The methods' agreement is therefore also counted without it."], "members": [{"member": "0, (*N)₃SiF, bond to *N (a back bond)", "note": "Its own record lists a doubt.", "r²SCAN+rVV10": 3.64, "HSE06-D3(BJ)": 4.14, "rev-vdW-DF2": 3.44, "RPBE": 3.9}, {"member": "1, (*N)₂SiF₂, bond to *N (a back bond)", "note": "Its own record lists a doubt.", "r²SCAN+rVV10": 3.52, "HSE06-D3(BJ)": 4.0, "rev-vdW-DF2": 3.31, "RPBE": 3.75}, {"member": "2, (*N)SiF₃, bond to *N (a back bond)", "note": "Its own record lists a doubt.", "r²SCAN+rVV10": 3.52, "HSE06-D3(BJ)": 4.04, "rev-vdW-DF2": 3.37, "RPBE": 3.79}], "agreement": {"margin": 0.03, "all methods but RPBE": {"on_each_member's_sign": {"agree": 3, "disagree": 0}, "on_each_pair's_order": {"agree": 2, "disagree": 0, "too_close_to_tell": 1}}, "all methods": {"on_each_member's_sign": {"agree": 3, "disagree": 0}, "on_each_pair's_order": {"agree": 2, "disagree": 0, "too_close_to_tell": 1}}, "HSE06-D3(BJ) against r²SCAN+rVV10": {"on_each_member's_sign": {"agree": 3, "disagree": 0}, "on_each_pair's_order": {"agree": 2, "disagree": 0, "too_close_to_tell": 1}, "mean_difference": 0.5, "mean_absolute_difference_as_percent_of_the_mean_size": 14.0, "mean_absolute_difference_in_changes_between_members_as_percent_of_their_mean_size": 33.3}, "rev-vdW-DF2 against r²SCAN+rVV10": {"on_each_member's_sign": {"agree": 3, "disagree": 0}, "on_each_pair's_order": {"agree": 2, "disagree": 0, "too_close_to_tell": 1}, "mean_difference": -0.187, "mean_absolute_difference_as_percent_of_the_mean_size": 5.2, "mean_absolute_difference_in_changes_between_members_as_percent_of_their_mean_size": 50.0}, "RPBE against r²SCAN+rVV10": {"on_each_member's_sign": {"agree": 3, "disagree": 0}, "on_each_pair's_order": {"agree": 2, "disagree": 0, "too_close_to_tell": 1}, "mean_difference": 0.253, "mean_absolute_difference_as_percent_of_the_mean_size": 7.1, "mean_absolute_difference_in_changes_between_members_as_percent_of_their_mean_size": 33.3}}}, {"quantity": "the largest rise on the whole way from the reactants to the products, any desorption included, in eV", "methods_and_checks": ["Plane-wave PAW DFT on slabs in VASP 6.6.1, with no zero-point terms. A learned potential proposed the structures, r²SCAN+rVV10 converged them, and any other method is a single point on those. Where 17 saddles from the same search were set against experiments, mostly for small molecules on silicon and metals, r²SCAN+rVV10's energy from the gas was off by 0.38 eV on average (70% of their mean size), and too low in 16. Against seven measured activation energies of eliminations from silanes, halodisilanes and germanes in the gas, r²SCAN+rVV10 with zero-point terms was off by 0.18 eV on average (8%), and missed our mark on the changes between like reactions (0.28 eV off, or about 100% of their mean size). On those molecules ωB97M-V (7%) and CCSD(T) (5%) met our marks. The highest step of one atom's removal didn't predict the measured activation energies of eight whole etches of Si and SiO₂, and missed our mark. Three of those, all by halogens or their atoms, had a stage for which no path to a stable product was found, and the other five were off by 0.8 eV on average (about 80%). These checks, and any counts of repeated searches, are from calculations in our DFT code, another code. The quickest 26 of 28 steps that were searched afresh in both codes had the same sort of outcome, though in one a search found only a part of the path. Their r²SCAN+rVV10 barriers and other energies differed by a mean 0.018 eV (under 2%), and by at most 0.05 eV but for two reaction energies (0.13 and 0.28 eV), whose searches probably found different products. The other 2 weren't compared. RPBE has no dispersion term, so can put a state that dispersion binds, as it does a large adsorbed molecule, far too high. The methods' agreement is therefore also counted without it."], "members": [{"member": "0, (*N)₃SiF, bond to *N (a back bond)", "note": "Its own record lists a doubt.", "r²SCAN+rVV10": 3.64, "HSE06-D3(BJ)": 4.14, "rev-vdW-DF2": 3.44, "RPBE": 4.03}, {"member": "1, (*N)₂SiF₂, bond to *N (a back bond)", "note": "Its own record lists a doubt.", "r²SCAN+rVV10": 3.52, "HSE06-D3(BJ)": 4.0, "rev-vdW-DF2": 3.31, "RPBE": 3.9}, {"member": "2, (*N)SiF₃, bond to *N (a back bond)", "note": "Its own record lists a doubt.", "r²SCAN+rVV10": 3.52, "HSE06-D3(BJ)": 4.04, "rev-vdW-DF2": 3.37, "RPBE": 3.91}], "agreement": {"margin": 0.03, "all methods but RPBE": {"on_each_member's_sign": {"agree": 3, "disagree": 0}, "on_each_pair's_order": {"agree": 2, "disagree": 0, "too_close_to_tell": 1}}, "all methods": {"on_each_member's_sign": {"agree": 3, "disagree": 0}, "on_each_pair's_order": {"agree": 2, "disagree": 0, "too_close_to_tell": 1}}, "HSE06-D3(BJ) against r²SCAN+rVV10": {"on_each_member's_sign": {"agree": 3, "disagree": 0}, "on_each_pair's_order": {"agree": 2, "disagree": 0, "too_close_to_tell": 1}, "mean_difference": 0.5, "mean_absolute_difference_as_percent_of_the_mean_size": 14.0, "mean_absolute_difference_in_changes_between_members_as_percent_of_their_mean_size": 33.3}, "rev-vdW-DF2 against r²SCAN+rVV10": {"on_each_member's_sign": {"agree": 3, "disagree": 0}, "on_each_pair's_order": {"agree": 2, "disagree": 0, "too_close_to_tell": 1}, "mean_difference": -0.187, "mean_absolute_difference_as_percent_of_the_mean_size": 5.2, "mean_absolute_difference_in_changes_between_members_as_percent_of_their_mean_size": 50.0}, "RPBE against r²SCAN+rVV10": {"on_each_member's_sign": {"agree": 3, "disagree": 0}, "on_each_pair's_order": {"agree": 2, "disagree": 0, "too_close_to_tell": 1}, "mean_difference": 0.387, "mean_absolute_difference_as_percent_of_the_mean_size": 10.9, "mean_absolute_difference_in_changes_between_members_as_percent_of_their_mean_size": 8.3}}}, {"quantity": "the saddle's energy from the gas, in eV", "methods_and_checks": ["Plane-wave PAW DFT on slabs in VASP 6.6.1, with no zero-point terms. A learned potential proposed the structures, r²SCAN+rVV10 converged them, and any other method is a single point on those. Where 17 saddles from the same search were set against experiments, mostly for small molecules on silicon and metals, r²SCAN+rVV10's energy from the gas was off by 0.38 eV on average (70% of their mean size), and too low in 16. Against seven measured activation energies of eliminations from silanes, halodisilanes and germanes in the gas, r²SCAN+rVV10 with zero-point terms was off by 0.18 eV on average (8%), and missed our mark on the changes between like reactions (0.28 eV off, or about 100% of their mean size). On those molecules ωB97M-V (7%) and CCSD(T) (5%) met our marks. The highest step of one atom's removal didn't predict the measured activation energies of eight whole etches of Si and SiO₂, and missed our mark. Three of those, all by halogens or their atoms, had a stage for which no path to a stable product was found, and the other five were off by 0.8 eV on average (about 80%). These checks, and any counts of repeated searches, are from calculations in our DFT code, another code. The quickest 26 of 28 steps that were searched afresh in both codes had the same sort of outcome, though in one a search found only a part of the path. Their r²SCAN+rVV10 barriers and other energies differed by a mean 0.018 eV (under 2%), and by at most 0.05 eV but for two reaction energies (0.13 and 0.28 eV), whose searches probably found different products. The other 2 weren't compared. RPBE has no dispersion term, so can put a state that dispersion binds, as it does a large adsorbed molecule, far too high. The methods' agreement is therefore also counted without it."], "members": [{"member": "0, (*N)₃SiF, bond to *N (a back bond)", "note": "Its own record lists a doubt.", "r²SCAN+rVV10": 3.33, "HSE06-D3(BJ)": 3.91, "rev-vdW-DF2": 3.19, "RPBE": 4.03}, {"member": "1, (*N)₂SiF₂, bond to *N (a back bond)", "note": "Its own record lists a doubt.", "r²SCAN+rVV10": 3.19, "HSE06-D3(BJ)": 3.75, "rev-vdW-DF2": 3.04, "RPBE": 3.9}, {"member": "2, (*N)SiF₃, bond to *N (a back bond)", "note": "Its own record lists a doubt.", "r²SCAN+rVV10": 3.16, "HSE06-D3(BJ)": 3.78, "rev-vdW-DF2": 3.06, "RPBE": 3.91}], "agreement": {"margin": 0.03, "all methods but RPBE": {"on_each_member's_sign": {"agree": 3, "disagree": 0}, "on_each_pair's_order": {"agree": 2, "disagree": 0, "too_close_to_tell": 1}}, "all methods": {"on_each_member's_sign": {"agree": 3, "disagree": 0}, "on_each_pair's_order": {"agree": 2, "disagree": 0, "too_close_to_tell": 1}}, "HSE06-D3(BJ) against r²SCAN+rVV10": {"on_each_member's_sign": {"agree": 3, "disagree": 0}, "on_each_pair's_order": {"agree": 2, "disagree": 0, "too_close_to_tell": 1}, "mean_difference": 0.587, "mean_absolute_difference_as_percent_of_the_mean_size": 18.2, "mean_absolute_difference_in_changes_between_members_as_percent_of_their_mean_size": 35.3}, "rev-vdW-DF2 against r²SCAN+rVV10": {"on_each_member's_sign": {"agree": 3, "disagree": 0}, "on_each_pair's_order": {"agree": 2, "disagree": 0, "too_close_to_tell": 1}, "mean_difference": -0.13, "mean_absolute_difference_as_percent_of_the_mean_size": 4.0, "mean_absolute_difference_in_changes_between_members_as_percent_of_their_mean_size": 29.4}, "RPBE against r²SCAN+rVV10": {"on_each_member's_sign": {"agree": 3, "disagree": 0}, "on_each_pair's_order": {"agree": 2, "disagree": 0, "too_close_to_tell": 1}, "mean_difference": 0.72, "mean_absolute_difference_as_percent_of_the_mean_size": 22.3, "mean_absolute_difference_in_changes_between_members_as_percent_of_their_mean_size": 29.4}}}, {"quantity": "the adsorption energy, in eV", "methods_and_checks": ["Plane-wave PAW DFT on slabs in VASP 6.6.1, with no zero-point terms. A learned potential proposed the structures, r²SCAN+rVV10 converged them, and any other method is a single point on those. Where 17 saddles from the same search were set against experiments, mostly for small molecules on silicon and metals, r²SCAN+rVV10's energy from the gas was off by 0.38 eV on average (70% of their mean size), and too low in 16. Against seven measured activation energies of eliminations from silanes, halodisilanes and germanes in the gas, r²SCAN+rVV10 with zero-point terms was off by 0.18 eV on average (8%), and missed our mark on the changes between like reactions (0.28 eV off, or about 100% of their mean size). On those molecules ωB97M-V (7%) and CCSD(T) (5%) met our marks. The highest step of one atom's removal didn't predict the measured activation energies of eight whole etches of Si and SiO₂, and missed our mark. Three of those, all by halogens or their atoms, had a stage for which no path to a stable product was found, and the other five were off by 0.8 eV on average (about 80%). These checks, and any counts of repeated searches, are from calculations in our DFT code, another code. The quickest 26 of 28 steps that were searched afresh in both codes had the same sort of outcome, though in one a search found only a part of the path. Their r²SCAN+rVV10 barriers and other energies differed by a mean 0.018 eV (under 2%), and by at most 0.05 eV but for two reaction energies (0.13 and 0.28 eV), whose searches probably found different products. The other 2 weren't compared. RPBE has no dispersion term, so can put a state that dispersion binds, as it does a large adsorbed molecule, far too high. The methods' agreement is therefore also counted without it."], "members": [{"member": "0, (*N)₃SiF, bond to *N (a back bond)", "note": "Its own record lists a doubt.", "r²SCAN+rVV10": -0.31, "HSE06-D3(BJ)": -0.23, "rev-vdW-DF2": -0.25, "RPBE": 0.13}, {"member": "1, (*N)₂SiF₂, bond to *N (a back bond)", "note": "Its own record lists a doubt.", "r²SCAN+rVV10": -0.33, "HSE06-D3(BJ)": -0.24, "rev-vdW-DF2": -0.27, "RPBE": 0.15}, {"member": "2, (*N)SiF₃, bond to *N (a back bond)", "note": "Its own record lists a doubt.", "r²SCAN+rVV10": -0.36, "HSE06-D3(BJ)": -0.26, "rev-vdW-DF2": -0.31, "RPBE": 0.11}], "agreement": {"margin": 0.03, "all methods but RPBE": {"on_each_member's_sign": {"agree": 3, "disagree": 0}, "on_each_pair's_order": {"agree": 0, "disagree": 0, "too_close_to_tell": 3}}, "all methods": {"on_each_member's_sign": {"agree": 0, "disagree": 3}, "on_each_pair's_order": {"agree": 0, "disagree": 0, "too_close_to_tell": 3}}, "HSE06-D3(BJ) against r²SCAN+rVV10": {"on_each_member's_sign": {"agree": 3, "disagree": 0}, "on_each_pair's_order": {"agree": 0, "disagree": 0, "too_close_to_tell": 3}, "mean_difference": 0.09, "mean_absolute_difference_as_percent_of_the_mean_size": 27.0, "mean_absolute_difference_in_changes_between_members_as_percent_of_their_mean_size": 40.0}, "rev-vdW-DF2 against r²SCAN+rVV10": {"on_each_member's_sign": {"agree": 3, "disagree": 0}, "on_each_pair's_order": {"agree": 1, "disagree": 0, "too_close_to_tell": 2}, "mean_difference": 0.0567, "mean_absolute_difference_as_percent_of_the_mean_size": 17.0, "mean_absolute_difference_in_changes_between_members_as_percent_of_their_mean_size": 20.0}, "RPBE against r²SCAN+rVV10": {"on_each_member's_sign": {"agree": 0, "disagree": 3}, "on_each_pair's_order": {"agree": 0, "disagree": 0, "too_close_to_tell": 3}, "mean_difference": 0.463, "mean_absolute_difference_as_percent_of_the_mean_size": 139.0, "mean_absolute_difference_in_changes_between_members_as_percent_of_their_mean_size": 80.0}}}, {"quantity": "the reaction energy, in eV", "methods_and_checks": ["Plane-wave PAW DFT on slabs in VASP 6.6.1, with no zero-point terms. A learned potential proposed the structures, r²SCAN+rVV10 converged them, and any other method is a single point on those. Where 17 saddles from the same search were set against experiments, mostly for small molecules on silicon and metals, r²SCAN+rVV10's energy from the gas was off by 0.38 eV on average (70% of their mean size), and too low in 16. Against seven measured activation energies of eliminations from silanes, halodisilanes and germanes in the gas, r²SCAN+rVV10 with zero-point terms was off by 0.18 eV on average (8%), and missed our mark on the changes between like reactions (0.28 eV off, or about 100% of their mean size). On those molecules ωB97M-V (7%) and CCSD(T) (5%) met our marks. The highest step of one atom's removal didn't predict the measured activation energies of eight whole etches of Si and SiO₂, and missed our mark. Three of those, all by halogens or their atoms, had a stage for which no path to a stable product was found, and the other five were off by 0.8 eV on average (about 80%). These checks, and any counts of repeated searches, are from calculations in our DFT code, another code. The quickest 26 of 28 steps that were searched afresh in both codes had the same sort of outcome, though in one a search found only a part of the path. Their r²SCAN+rVV10 barriers and other energies differed by a mean 0.018 eV (under 2%), and by at most 0.05 eV but for two reaction energies (0.13 and 0.28 eV), whose searches probably found different products. The other 2 weren't compared. RPBE has no dispersion term, so can put a state that dispersion binds, as it does a large adsorbed molecule, far too high. The methods' agreement is therefore also counted without it."], "members": [{"member": "0, (*N)₃SiF, bond to *N (a back bond)", "note": "Its own record lists a doubt. It's to the lowest product found, which is at another bond or site than the path. The path's own is +0.54 eV in r²SCAN+rVV10.", "r²SCAN+rVV10": -0.99, "HSE06-D3(BJ)": -0.73, "rev-vdW-DF2": -0.74, "RPBE": 0.22}, {"member": "1, (*N)₂SiF₂, bond to *N (a back bond)", "note": "Its own record lists a doubt.", "r²SCAN+rVV10": -0.95, "HSE06-D3(BJ)": -0.69, "rev-vdW-DF2": -0.77, "RPBE": -0.07}, {"member": "2, (*N)SiF₃, bond to *N (a back bond)", "note": "Its own record lists a doubt.", "r²SCAN+rVV10": -0.58, "HSE06-D3(BJ)": -0.4, "rev-vdW-DF2": -0.61, "RPBE": -0.64}], "agreement": {"margin": 0.03, "all methods but RPBE": {"on_each_member's_sign": {"agree": 3, "disagree": 0}, "on_each_pair's_order": {"agree": 2, "disagree": 0, "too_close_to_tell": 1}}, "all methods": {"on_each_member's_sign": {"agree": 2, "disagree": 1}, "on_each_pair's_order": {"agree": 0, "disagree": 3}}, "HSE06-D3(BJ) against r²SCAN+rVV10": {"on_each_member's_sign": {"agree": 3, "disagree": 0}, "on_each_pair's_order": {"agree": 3, "disagree": 0}, "mean_difference": 0.233, "mean_absolute_difference_as_percent_of_the_mean_size": 27.8, "mean_absolute_difference_in_changes_between_members_as_percent_of_their_mean_size": 19.5}, "rev-vdW-DF2 against r²SCAN+rVV10": {"on_each_member's_sign": {"agree": 3, "disagree": 0}, "on_each_pair's_order": {"agree": 2, "disagree": 0, "too_close_to_tell": 1}, "mean_difference": 0.133, "mean_absolute_difference_as_percent_of_the_mean_size": 18.3, "mean_absolute_difference_in_changes_between_members_as_percent_of_their_mean_size": 68.3}, "RPBE against r²SCAN+rVV10": {"on_each_member's_sign": {"agree": 2, "disagree": 1}, "on_each_pair's_order": {"agree": 0, "disagree": 3}, "mean_difference": 0.677, "mean_absolute_difference_as_percent_of_the_mean_size": 85.3, "mean_absolute_difference_in_changes_between_members_as_percent_of_their_mean_size": 309.8}}}]}